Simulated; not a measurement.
{"formula": "CdS", "space_group": "R3m", "property": "infrared spectrum", "method": {"name": "r²SCAN+rVV10, from the harmonic vibrations at Γ and the Born charges, with the response to a field in r²SCAN", "program": "dft", "known_error": "In our tests of r²SCAN on 200 measured infrared and Raman lines of 41 crystals, half of the frequencies were within 1.6% and nine in ten within 7%, soft ones worst, but no intensity was compared with a measurement."}, "notes": ["By symmetry, the optical modes are 7A1 + 7E, seen in both Raman and infrared spectra.", "Only a few kinds of bond are examined in naming a mode's motion, so it may also stretch others.", "The lines are at their harmonic, transverse frequencies. Stability away from Γ wasn't calculated. Intensities are areas, averaged over directions and for a mole of the formula as it's written. A relative one has the largest as 100. Brackets give the direction of the field that is absorbed. Only the main shares of the kinetic energy are given.", "The remaining notes are on the crystal's structure and ground state.", "The gap in r²SCAN+rVV10 is typically 20 to 30% too narrow, by our tests."], "structure": {"cell": {"a": 4.14, "c": 40.48}, "sites": [["Cd", "3a", 0, 0, 0], ["Cd", "3a", 0, 0, 0.1667], ["Cd", "3a", 0, 0, 0.4167], ["Cd", "3a", 0, 0, 0.5833], ["S", "3a", 0, 0, 0.0626], ["S", "3a", 0, 0, 0.2293], ["S", "3a", 0, 0, 0.4794], ["S", "3a", 0, 0, 0.646]], "relaxed_in": "r²SCAN+rVV10", "starting_structure": "a calculated one from the Alexandria database"}, "values": {"infrared_active_lines": 14, "strongest_line_cm-1": 236, "its_intensity_km_per_mol": 361, "total_intensity_km_per_mol": 551, "highest_polar_longitudinal_frequency_cm-1": 301, "lines": [{"frequency_cm-1": 32, "symmetry": "E (⊥ c)", "relative_intensity": 0, "raman_active": true, "kinetic_energy": "Cd 81%, S 19%"}, {"frequency_cm-1": 32, "symmetry": "E (⊥ c)", "relative_intensity": 0, "raman_active": true, "kinetic_energy": "Cd 81%, S 19%"}, {"frequency_cm-1": 39, "symmetry": "E (⊥ c)", "relative_intensity": 0, "raman_active": true, "kinetic_energy": "Cd 83%, S 17%"}, {"frequency_cm-1": 99, "symmetry": "A1 (∥ c)", "relative_intensity": 0, "raman_active": true, "kinetic_energy": "Cd 87%"}, {"frequency_cm-1": 99, "symmetry": "A1 (∥ c)", "relative_intensity": 0, "raman_active": true, "kinetic_energy": "Cd 87%"}, {"frequency_cm-1": 136, "symmetry": "A1 (∥ c)", "relative_intensity": 0, "raman_active": true, "kinetic_energy": "Cd 97%"}, {"frequency_cm-1": 232, "symmetry": "A1 (∥ c)", "relative_intensity": 52, "raman_active": true, "kinetic_energy": "S 78%, Cd 22%", "motion": "stretches Cd–S"}, {"frequency_cm-1": 236, "symmetry": "E (⊥ c)", "relative_intensity": 100, "raman_active": true, "kinetic_energy": "S 78%, Cd 22%", "motion": "stretches Cd–S"}, {"frequency_cm-1": 244, "symmetry": "E (⊥ c)", "relative_intensity": 0, "raman_active": true, "kinetic_energy": "S 81%, Cd 19%", "motion": "stretches Cd–S"}, {"frequency_cm-1": 245, "symmetry": "E (⊥ c)", "relative_intensity": 0, "raman_active": true, "kinetic_energy": "S 81%, Cd 19%", "motion": "stretches Cd–S"}, {"frequency_cm-1": 253, "symmetry": "E (⊥ c)", "relative_intensity": 0, "raman_active": true, "kinetic_energy": "S 83%, Cd 17%", "motion": "stretches Cd–S"}, {"frequency_cm-1": 298, "symmetry": "A1 (∥ c)", "relative_intensity": 0, "raman_active": true, "kinetic_energy": "S 87%", "motion": "stretches Cd–S"}, {"frequency_cm-1": 298, "symmetry": "A1 (∥ c)", "relative_intensity": 0, "raman_active": true, "kinetic_energy": "S 87%", "motion": "stretches Cd–S"}, {"frequency_cm-1": 301, "symmetry": "A1 (∥ c)", "relative_intensity": 0, "raman_active": true, "kinetic_energy": "S 97%", "motion": "stretches Cd–S"}]}, "measured": ["Measured on CdS (phase not stated): zone-centre LO phonon 305 cm⁻¹ (single crystal, 80 K, A1 and E1 not separated, Raman scattering).", "Measured on CdS (wurtzite, P63mc): zone-centre LO phonon 306 cm⁻¹ (A1)."], "ground_state": {"method": "r²SCAN+rVV10", "program": "dft", "energy_above_hull_meV_per_atom": 0, "magnetic_order": "none"}, "notes_on_the_results": {"notes": ["The Born charges, as means over directions and each element's atoms, are 2.17 for Cd and −2.17 for S."]}, "run_times": {"this_property": ["r²SCAN+rVV10 finite-difference Γ-point phonons with their ground state (8 atoms, 100 k-points): 25 s on 16 vCPUs (AMD EPYC).", "r²SCAN DFPT permittivity and Born charges with their ground state (8 atoms, 100 k-points, 200-point k-mesh for the density and further k-points of its own for the field's response): 27 s on 16 vCPUs (AMD EPYC).", "Together these used 14 vCPU-minutes."]}}